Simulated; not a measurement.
{"formula": "Ra2Cu2PuS5", "space_group": "C2/m", "property": "band gap", "method": {"name": "HSE06, without phonons or spin–orbit coupling", "program": "dft", "known_error": "We have no test on such magnets, and in our tests on four magnetic dioxides of actinides HSE06 missed the measured gap by 0.3 eV on average."}, "notes": ["The least direct gap is taken within one spin.", "Spin–orbit coupling, which is left out, splits a partly filled f shell, and may change this gap markedly.", "Coordinates of k are in the reciprocal axes of the conventional cell.", "The remaining notes are on the crystal's structure and ground state.", "Nearly all the compounds of Ra from which the hull is built are copies of like elements' compounds, so a missing competing phase is likelier than usual.", "A partly filled 5f shell has several states in r²SCAN, and a calculation can end in one that is up to 0.1 eV per atom above the lowest, with another gap and another ranking of the magnetic orders.", "r²SCAN puts the filled 5f levels of plutonium too high and the empty ones too low, so the real gap may be much wider than r²SCAN's.", "r²SCAN+rVV10 can choose the wrong magnetic order, or give one to a crystal that really has none."], "caution": "The crystal's structure or ground state is in some doubt; see the notes after the results.", "structure": {"cell": {"a": 13.958, "b": 4.07, "c": 9.326, "beta": 115.66}, "sites": [["Ra", "4i", 0.1797, 0, 0.7006], ["Cu", "4i", 0.4514, 0, 0.7068], ["Pu", "2a", 0, 0, 0], ["S", "2d", 0, 0.5, 0.5], ["S", "4i", 0.1389, 0, 0.3073], ["S", "4i", 0.39, 0, 0.064]], "relaxed_in": "r²SCAN+rVV10", "starting_structure": "a guess, made by putting other elements into another crystal's structure, with its cell estimated from like compounds, by learned potentials and a fit to DFT's volumes"}, "values": {"band_gap_eV": 0.65, "gap_type": "indirect", "valence_top_at": "Γ", "conduction_bottom_at": "zone-boundary point k = (0.5, 0.5, 0)", "least_direct_gap_eV": 1.05, "least_direct_gap_at": "zone-boundary point k = (0.5, 0.5, −0.5)", "band_gap_with_spin_orbit_eV": null}, "ground_state": {"method": "r²SCAN+rVV10", "program": "dft", "energy_above_hull_meV_per_atom": 0, "band_gap_eV": 0.12, "band_gap_with_spin_orbit_eV": 0.12, "magnetic_order": "ferromagnetic"}, "notes_on_the_results": {"notes": ["Both edges belong to the majority spin.", "HSE06 with spin–orbit coupling isn't set up here for magnets. The change that the coupling makes in r²SCAN+rVV10 would leave a gap of 0.65 eV, but what it does to this partly filled shell there needn't hold in HSE06.", "The remaining notes are on the crystal's structure and ground state.", "The ground state's moments on plutonium are the spins alone, without the orbital moments that spin–orbit coupling brings. The real moments on plutonium, and their order, may be quite different, or they may vanish."]}, "run_times": {"this_property": ["HSE06 single point with band energies, 2 runs (10 atoms, 36 k-points, bands at 6 k-points, spin-polarised): 6.4 to 8.4 min each on 32 vCPUs (Intel Xeon).", "PBEsol+U single point, 2 runs (10 atoms, 16 k-points, spin-polarised): 17 s to 3.5 min each on 4 vCPUs (Intel Xeon).", "PBEsol+U search for the lowest filling of the orbitals (10 atoms, 16 k-points, spin-polarised, light settings): 67 s on 4 vCPUs (Intel Xeon).", "Together these used 8.2 vCPU-hours."]}}